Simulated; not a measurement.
{"formula": "CaCu3Ru4O12", "space_group": "Im-3", "property": "electron–phonon coupling and superconductivity", "method": {"name": "An attempt at harmonic phonons and their coupling to the electrons by linear response in r²SCAN, without spin–orbit coupling, and then at the isotropic Eliashberg equations, with an assumed μ* of 0.13, the conventional value (arXiv:cond-mat/9604124), which we take at the phonons' root mean square energy", "program": "dft", "known_error": "In our tests on 39 superconductors it gave 0.3 to 5.5 times the measured transition temperature, and typically 1.3 times, on 20 its λ was typically 1.5 times the value inferred from experiment, and a few metals that hardly superconduct, or don't, got transitions of up to 12 K."}, "notes": ["The remaining notes are on the crystal's structure and ground state.", "r²SCAN binds monovalent Cu in oxides too weakly against divalent Cu and the metal, by about 0.1 eV for each Cu atom in our test against measurement. So it makes Cu₂O unstable against CuO and Cu, though the real one is stable.", "Without a U, r²SCAN can turn an insulating oxide or halide with moments into a metal.", "r²SCAN can give a metal moments that are too large, or that the real one lacks, and can choose the wrong order."], "caution": "Some of these results are doubtful; see the notes after them.", "structure": {"cell": {"a": 7.411}, "sites": [["Ca", "2a", 0, 0, 0], ["Cu", "6b", 0, 0.5, 0.5], ["Ru", "8c", 0.25, 0.25, 0.25], ["O", "24g", 0, 0.1724, 0.3082]], "relaxed_in": "r²SCAN", "starting_structure": "a measured one from the Crystallography Open Database"}, "values": {"electron_phonon_coupling_lambda": null, "superconducting_temperature_K": null}, "measured": ["The measured Sommerfeld coefficient is 92 mJ/K² per mole of formula units, above 2 K, from the low-temperature heat capacity, on a polycrystal (Krimmel et al., Physical Review B, 2009).", "A measured coefficient includes the enhancement of the electrons' mass by phonons and by spin fluctuations."], "ground_state": {"method": "r²SCAN", "program": "dft", "energy_above_hull_meV_per_atom": 5, "magnetic_order": "ferrimagnetic"}, "notes_on_the_results": {"notes": ["No value is given. The ground state has moments, which a run in PBEsol didn't keep, and this calculation is of the crystal without them.", "The run's numbers follow all the same. They may be far off.", "The DFT code relaxed the crystal again in r²SCAN, where its volume is 1.0% smaller. Linear response gave its harmonic phonons and their coupling to the electrons, on a mesh that stands for a supercell 13 Å wide. The electrons' smearing of 0.4 eV, with which the phonons were calculated, can hide a weak charge-density wave. For the sums over the Fermi surface, the phonons and their coupling were interpolated onto a much denser mesh.", "Coupling: λ = 0.27, with 0.46 states per eV per atom at r²SCAN's Fermi level. The phonons that couple have a logarithmic mean of 32.0 meV and a root mean square of 42.1 meV, so λ⟨ω²⟩ = 486 meV². That product goes inversely as the mass of the atoms that move, so it weighs light atoms most, and compares the strength of scattering only between crystals of like masses. The highest phonon is 78.8 meV.", "Phonons under 29.9 meV give half of λ. By wavevector, the 39% of the zone that couples most strongly gives half. The three lowest of the 60 branches give 9%. By the atoms that move, Ca gives 0.02, Cu gives 0.05, Ru gives 0.07 and O gives 0.14.", "Transition: the isotropic Eliashberg equations give none down to 0.1 K with an assumed repulsion of μ* = 0.13, or even 0.10.", "The coupling makes the electrons 1 + λ = 1.27 times as heavy, and with that their heat capacity over the temperature is γ = 27.35 mJ/(mol K²) per formula unit. The bands alone give a plasma energy of E = 2.6 eV and a Fermi speed of v = 0.24 × 10⁶ m/s, in the mean over directions. With no isotropic transition, no gap, penetration depth or coherence length is given.", "With an eighth of the points on the mesh for the Fermi surface, λ comes out within 1%. The density of states on the mesh for the Fermi surface is 4% below the converged one, so λ is probably about as much too low. The figure that is given for the states at the Fermi level is the converged one, and not the mesh's. The phonons' own mesh wasn't refined.", "The remaining notes are on the crystal's structure and ground state.", "The ground state leaves out spin–orbit coupling, which is strong on Ru, and can change or remove the moments, and with them the order and any gap."]}, "run_times": {"this_property": ["r²SCAN single point, 2 runs (20 atoms): 7 s (4×4×4 k-mesh) and 21 s (8×8×8 k-mesh) on 4 vCPUs (AMD EPYC).", "r²SCAN relaxation (20 atoms, 6×6×6 k-mesh, 5 steps): 11 s on 16 vCPUs (AMD EPYC).", "r²SCAN DFPT electron–phonon coupling with its ground state, Boltzmann resistivity and Eliashberg equations (20 atoms, 6×6×6 k-mesh, 2×2×2 q-mesh, 14×14×14 fine k- and q-mesh): 23 min on 60 vCPUs (Intel Xeon).", "Together these used 23 vCPU-hours."]}}